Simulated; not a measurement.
{"material": "Pt₃Sn on InAlP₂(001)", "family": "metallic compounds on III–V and II–VI semiconductors", "design": {"semiconductor": "InAlP2", "face": "(001)", "contact": "Pt3Sn"}, "name": "Pt₃Sn on InAlP₂(001)", "semiconductor": "InAlP2", "semiconductor_face": "(001)", "contact": "Pt3Sn", "contact_structure": "relaxed from COD 1523555", "contact_space_group": "Pm-3m", "spin": "none, so any magnetic order is left out", "terminating_element": null, "segregated_element": null, "method": "Periodic cells of alternating semiconductor and contact, each with two interfaces and its own orientation of the contact, which takes the strain. The learned potential PET-MAD chose each cell's endings and arrangement. Our DFT code then relaxed all but the semiconductor's middle in r²SCAN (PAW, 480 eV). A barrier joins r²SCAN's Fermi level to the bulk's HSE06 band edges through the electrostatic potential in that middle, with spin–orbit coupling in the valence edge. It and the interface energy are means of the cell's two interfaces. The interface energy is against the bulk semiconductor and the strained contact, whose strain energy is the learned potential's, at the chemical potentials given, which are in the middle of any range that is left free, and against the pure element for any added atoms. That with no reservoir has each cell at the potentials that favour it least, of those that the two crystals allow with the difference between the two mixed elements held as given. A relaxation has settled once its forces are under 0.12 eV/Å and the next step promises under 0.03 eV, or once they are under 0.35 eV/Å and two steps have gained under 0.03 eV.", "check_against_measurements": {"summary": "This method failed its comparison with measurements on such contacts. Against 47 published barriers of cleanly laid contacts on III–V crystals, nearly all pure metals and two on an antimony-covered face, it was 0.30 eV off (root mean square), and 0.19 eV too low on average. The difference between two contacts on one crystal was 0.22 eV off, which is worse than the 0.17 eV of predicting none, though the difference between two semiconductors under one metal did beat that. These compounds, the ordered alloys and interface energies are unchecked. So these values are this method's, and aren't known to be a real contact's.", "properties": {}}, "notes": ["every interface is clean and at 0 K; the search lets the outer 3 to 4 Å of each crystal mix, which for a reactive metal can take up most or all of the contact, as that may be only 11 Å thick", "the search is short and can miss the lowest arrangement, and the barriers have no image lowering or band bending", "the k-mesh is shifted to leave out the zone's centre, so states at a band's very edge aren't sampled; a negative barrier means that the Fermi level lies in the band, and its size is rough", "VASP supplied the band edges' small steps from the k-mesh to the true extrema, and the spin–orbit shift", "the two mixed elements' chemical potentials differ as the energies of formation of InP and AlP do, or as nearly as the contact allows", "InAlP₂ is an ordered crystal, which stands for the alloy with equal parts"], "caution": "Some of these results are doubtful; see the notes after them.", "electron_barrier_eV": 1.19, "hole_barrier_eV": 1.04, "hse06_band_gap_eV": 2.23, "interface_energy_J_per_m2": 0.12, "interface_energy_with_no_reservoir_J_per_m2": 0.44, "values_are": "means over the cells", "cells_without_a_result": 0, "barrier_standard_error_eV": 0.1, "barrier_standard_error_is": "from the difference between a cell's two interfaces", "chemical_potentials_against_the_elements_eV": {"In": -0.36, "Al": -1.1, "P": -0.36, "Pt": -0.28, "Sn": -0.85}, "cells": [{"contact_face": "(100)", "contact_strains_percent": [-0.3, -0.3], "area_angstrom2": 64.4, "formula": "Al16In16P36Pt41Sn12", "electron_barrier_eV": 1.3, "hole_barrier_eV": 0.93, "interface_energy_J_per_m2": -0.04, "rough_electron_barriers_at_the_semiconductors_upper_and_lower_faces_from_the_field_in_its_middle_eV": [1.38, 1.22], "k_mesh": [4, 4, 1], "largest_force_eV_per_angstrom": 0.089, "relaxation_settled": true, "thickest_mixed_layer_angstrom": 1.2, "contact_atoms": 53, "contact_atoms_over_3.6_angstrom_from_the_semiconductors": 31, "structure_from_the_learned_potential": {"lattice_angstrom": [[8.024, 0.0, 0.0], [0.0, 8.024, 0.0], [-2.097, 0.733, 38.044]], "species": ["Sn", "Sn", "Sn", "Sn", "Pt", "Pt", "Pt", "Pt", "P", "P", "P", "P", "Pt", "Pt", "Pt", "Pt", "Pt", "Pt", "Pt", "Pt", "In", "In", "In", "In", "P", "P", "P", "P", "Al", "Al", "Al", "Al", "P", "P", "P", "P", "In", "In", "In", "In", "P", "P", "P", "P", "Al", "Al", "Al", "Al", "P", "P", "P", "P", "In", "In", "In", "In", "P", "P", "P", "P", "Al", "Al", "Al", "Al", "P", "P", "P", "P", "In", "In", "In", "In", "P", "P", "P", "P", "Al", "Al", "Al", "Al", "Pt", "P", "P", "P", "P", "Pt", "Pt", "Pt", "Pt", "Pt", "Pt", "Pt", "Pt", "Sn", "Sn", "Sn", "Sn", "Pt", "Pt", "Pt", "Pt", "Pt", "Pt", "Pt", "Pt", "Pt", "Sn", "Pt", "Sn", "Pt", "Sn", "Pt", "Sn", "Pt", "Pt", "Pt", "Pt", "Pt", "Pt", "Pt", "Pt"], "cartesian_positions_angstrom": [[6.047, 1.435, -15.51], [2.037, 5.445, -15.551], [2.03, 1.397, -15.55], [6.039, 5.41, -15.527], [8.034, 7.429, -15.42], [3.992, 3.418, -15.429], [4.051, 7.439, -15.421], [8.093, 3.429, -15.418], [3.975, 3.384, -13.147], [7.998, 7.395, -13.141], [4.109, 7.4, -13.14], [0.109, 3.388, -13.14], [2.046, 6.679, -12.372], [6.058, 2.666, -12.395], [7.416, 5.36, -12.203], [3.405, 1.35, -12.196], [0.715, 1.345, -12.233], [4.729, 5.355, -12.246], [2.046, 3.976, -11.93], [6.057, 7.987, -11.943], [2.008, 2.206, -9.876], [6.018, 6.217, -9.886], [1.996, 5.667, -9.843], [6.009, 1.662, -9.859], [8.02, 6.029, -8.29], [-0.004, 2.018, -8.3], [4.015, 2.016, -8.291], [4.012, 6.03, -8.298], [8.007, 4.021, -6.992], [4.036, 4.025, -6.992], [0.022, 0.014, -6.992], [3.997, 0.01, -6.991], [6.022, 0.0, -5.711], [6.021, 4.011, -5.686], [2.009, -0.0, -5.688], [2.01, 4.012, -5.713], [6.018, 6.018, -4.14], [6.018, 2.006, -4.14], [2.006, 6.018, -4.14], [2.006, 2.006, -4.14], [0.0, 6.018, -2.588], [0.0, 2.006, -2.588], [4.012, 6.018, -2.588], [4.012, 2.006, -2.588], [0.0, 0.0, -1.294], [8.024, 4.012, -1.294], [4.012, 8.024, -1.294], [4.012, 4.012, -1.294], [6.018, 0.0, 0.0], [6.018, 4.012, 0.0], [2.006, 0.0, 0.0], [2.006, 4.012, 0.0], [6.018, 6.018, 1.552], [6.018, 2.006, 1.552], [2.006, 6.018, 1.552], [2.006, 2.006, 1.552], [0.0, 6.018, 3.104], [0.0, 2.006, 3.104], [4.012, 6.018, 3.104], [4.012, 2.006, 3.104], [0.0, 0.0, 4.398], [8.024, 4.012, 4.398], [4.012, 8.024, 4.398], [4.012, 4.012, 4.398], [6.024, -0.002, 5.67], [6.026, 4.02, 5.709], [2.001, -0.001, 5.672], [1.996, 4.017, 5.712], [6.022, 1.986, 7.25], [6.04, 6.054, 7.258], [1.973, 6.053, 7.258], [2.005, 1.983, 7.259], [4.018, 1.682, 8.738], [4.007, 5.835, 8.742], [8.02, 2.031, 8.821], [8.015, 6.173, 8.847], [4.038, 3.739, 9.794], [0.042, 4.098, 9.988], [7.988, 0.118, 10.266], [3.976, 6.704, 10.926], [3.974, 1.103, 11.031], [2.129, 4.09, 11.222], [5.961, 4.112, 11.236], [1.873, 0.163, 11.74], [6.034, 0.207, 11.754], [5.844, 6.048, 12.446], [2.178, 6.026, 12.488], [7.991, 4.177, 12.593], [2.058, 2.272, 12.645], [5.934, 2.31, 12.652], [6.079, 0.089, 14.316], [1.741, 0.061, 14.345], [1.95, 4.209, 14.555], [7.902, 6.101, 14.52], [4.016, 6.138, 14.495], [7.94, 2.166, 14.527], [3.993, 2.175, 14.511], [7.957, 0.139, 16.591], [1.947, 6.186, 16.483], [7.943, 4.139, 16.518], [1.946, 2.115, 16.434], [3.947, 0.139, 16.349], [5.964, 6.161, 16.43], [3.989, 4.152, 16.403], [5.965, 2.127, 16.403], [2.018, 0.151, 18.501], [7.96, 6.147, 18.499], [1.994, 4.135, 18.495], [7.958, 2.151, 18.499], [5.88, 0.142, 18.51], [3.951, 6.156, 18.485], [5.905, 4.141, 18.457], [3.954, 2.146, 18.467], [7.961, 0.141, 20.488], [1.939, 6.153, 20.515], [7.956, 4.144, 20.488], [1.949, 2.144, 20.528], [3.95, 0.136, 20.564], [5.959, 6.15, 20.525], [3.955, 4.15, 20.552], [5.949, 2.147, 20.533]]}, "structure_relaxed_in_r2scan": {"lattice_angstrom": [[8.024, 0.0, 0.0], [0.0, 8.024, 0.0], [-2.094, 0.83, 38.063]], "species": ["Sn", "Sn", "Sn", "Sn", "Pt", "Pt", "Pt", "Pt", "P", "P", "P", "P", "Pt", "Pt", "Pt", "Pt", "Pt", "Pt", "Pt", "Pt", "In", "In", "In", "In", "P", "P", "P", "P", "Al", "Al", "Al", "Al", "P", "P", "P", "P", "In", "In", "In", "In", "P", "P", "P", "P", "Al", "Al", "Al", "Al", "P", "P", "P", "P", "In", "In", "In", "In", "P", "P", "P", "P", "Al", "Al", "Al", "Al", "P", "P", "P", "P", "In", "In", "In", "In", "P", "P", "P", "P", "Al", "Al", "Al", "Al", "Pt", "P", "P", "P", "P", "Pt", "Pt", "Pt", "Pt", "Pt", "Pt", "Pt", "Pt", "Sn", "Sn", "Sn", "Sn", "Pt", "Pt", "Pt", "Pt", "Pt", "Pt", "Pt", "Pt", "Pt", "Sn", "Pt", "Sn", "Pt", "Sn", "Pt", "Sn", "Pt", "Pt", "Pt", "Pt", "Pt", "Pt", "Pt", "Pt"], "cartesian_positions_angstrom": [[6.056, 1.383, -15.508], [2.046, 5.389, -15.524], [2.034, 1.327, -15.532], [6.042, 5.334, -15.521], [8.063, 7.37, -15.421], [4.016, 3.364, -15.429], [4.043, 7.369, -15.428], [8.08, 3.363, -15.419], [3.962, 3.405, -13.156], [7.983, 7.419, -13.152], [4.112, 7.419, -13.155], [0.108, 3.407, -13.147], [2.036, 6.712, -12.354], [6.046, 2.702, -12.366], [7.38, 5.379, -12.25], [3.371, 1.366, -12.243], [0.704, 1.367, -12.24], [4.715, 5.378, -12.254], [2.04, 3.993, -11.977], [6.048, 8.008, -11.994], [2.011, 2.388, -9.821], [6.023, 6.4, -9.834], [2.009, 5.598, -9.816], [6.022, 1.588, -9.828], [8.025, 6.026, -8.306], [0.0, 2.013, -8.306], [4.02, 2.012, -8.306], [4.018, 6.026, -8.307], [8.004, 4.019, -6.998], [4.038, 4.019, -6.999], [0.024, 0.007, -6.998], [3.994, 0.006, -6.998], [6.02, 0.002, -5.707], [6.02, 4.012, -5.684], [2.009, -0.0, -5.685], [2.008, 4.014, -5.709], [6.018, 6.018, -4.14], [6.018, 2.006, -4.14], [2.006, 6.018, -4.14], [2.006, 2.006, -4.14], [0.0, 6.018, -2.588], [0.0, 2.006, -2.588], [4.012, 6.018, -2.588], [4.012, 2.006, -2.588], [0.0, 0.0, -1.294], [8.024, 4.012, -1.294], [4.012, 8.024, -1.294], [4.012, 4.012, -1.294], [6.018, 0.0, 0.0], [6.018, 4.012, 0.0], [2.006, 0.0, 0.0], [2.006, 4.012, 0.0], [6.018, 6.018, 1.552], [6.018, 2.006, 1.552], [2.006, 6.018, 1.552], [2.006, 2.006, 1.552], [0.0, 6.018, 3.104], [0.0, 2.006, 3.104], [4.012, 6.018, 3.104], [4.012, 2.006, 3.104], [0.0, 0.0, 4.398], [8.024, 4.012, 4.398], [4.012, 8.024, 4.398], [4.012, 4.012, 4.398], [6.025, -0.0, 5.68], [6.027, 4.026, 5.717], [1.998, 0.0, 5.676], [1.992, 4.029, 5.716], [6.035, 1.994, 7.246], [6.039, 6.052, 7.267], [1.973, 6.06, 7.267], [1.982, 1.991, 7.242], [4.006, 1.697, 8.699], [4.004, 5.853, 8.77], [8.02, 2.006, 8.843], [8.016, 6.165, 8.86], [4.012, 3.739, 9.791], [0.026, 4.082, 9.997], [7.96, 0.097, 10.301], [3.966, 6.711, 10.972], [3.929, 1.14, 10.986], [2.114, 4.082, 11.254], [5.95, 4.105, 11.22], [1.851, 0.174, 11.787], [5.966, 0.195, 11.756], [5.922, 6.04, 12.453], [2.159, 6.028, 12.518], [8.009, 4.171, 12.612], [2.058, 2.272, 12.685], [5.986, 2.295, 12.622], [6.063, 0.098, 14.354], [1.766, 0.068, 14.396], [2.001, 4.201, 14.61], [7.913, 6.095, 14.507], [4.022, 6.14, 14.471], [7.943, 2.171, 14.523], [4.02, 2.185, 14.498], [7.957, 0.135, 16.653], [1.944, 6.189, 16.522], [7.943, 4.134, 16.53], [1.946, 2.102, 16.467], [3.953, 0.136, 16.396], [5.972, 6.18, 16.427], [4.011, 4.151, 16.448], [5.974, 2.087, 16.428], [2.048, 0.163, 18.552], [7.958, 6.143, 18.498], [1.976, 4.129, 18.534], [7.96, 2.161, 18.503], [5.866, 0.13, 18.58], [3.959, 6.159, 18.465], [5.933, 4.159, 18.492], [3.968, 2.154, 18.461], [7.972, 0.146, 20.504], [1.945, 6.163, 20.522], [7.96, 4.163, 20.546], [1.949, 2.161, 20.553], [3.958, 0.153, 20.623], [5.968, 6.157, 20.561], [3.962, 4.165, 20.546], [5.966, 2.169, 20.545]]}}, {"contact_face": "(100)", "contact_strains_percent": [-0.3, -0.3], "area_angstrom2": 80.5, "formula": "Al21In20P42Pt53Sn15", "electron_barrier_eV": 1.1, "hole_barrier_eV": 1.14, "interface_energy_J_per_m2": 0.26, "rough_electron_barriers_at_the_semiconductors_upper_and_lower_faces_from_the_field_in_its_middle_eV": [0.83, 1.36], "depth_of_the_deepest_atom_whose_bonding_differs_from_the_bulks_angstrom": 4.0, "k_mesh": [4, 4, 1], "largest_force_eV_per_angstrom": 0.099, "relaxation_settled": true, "thickest_mixed_layer_angstrom": 5.2, "contact_atoms": 68, "contact_atoms_over_3.6_angstrom_from_the_semiconductors": 27, "structure_from_the_learned_potential": {"lattice_angstrom": [[4.012, 8.024, 0.0], [-8.024, 4.012, 0.0], [-0.584, -3.747, 36.98]], "species": ["Al", "Sn", "Sn", "Sn", "Sn", "Sn", "Pt", "Pt", "Pt", "Pt", "Pt", "Pt", "Pt", "P", "Pt", "Pt", "P", "P", "In", "In", "P", "Pt", "Pt", "In", "Pt", "Pt", "In", "In", "P", "P", "P", "P", "P", "Al", "Al", "Al", "Al", "Al", "P", "P", "P", "P", "P", "In", "In", "In", "In", "In", "P", "P", "P", "P", "P", "Al", "Al", "Al", "Al", "Al", "P", "P", "P", "P", "P", "In", "In", "In", "In", "In", "P", "P", "P", "P", "P", "Al", "Al", "Al", "Al", "Al", "P", "P", "P", "P", "P", "In", "In", "In", "In", "In", "P", "P", "P", "P", "P", "Pt", "Pt", "Pt", "Al", "Al", "Al", "Pt", "Al", "Al", "Pt", "P", "P", "P", "Pt", "Pt", "Pt", "Pt", "Pt", "Pt", "Pt", "Pt", "Pt", "Pt", "Sn", "Sn", "Sn", "Sn", "Sn", "Pt", "Pt", "Pt", "Pt", "Pt", "Pt", "Pt", "Pt", "Pt", "Pt", "Sn", "Sn", "Sn", "Sn", "Sn", "Pt", "Pt", "Pt", "Pt", "Pt", "Pt", "Pt", "Pt", "Pt", "Pt", "Pt", "Pt", "Pt", "Pt", "Pt"], "cartesian_positions_angstrom": [[-4.814, 6.194, -14.868], [-2.274, 3.105, -14.46], [-4.398, 9.204, -14.624], [0.586, 5.794, -14.64], [-7.961, 4.268, -14.28], [-1.321, 8.705, -14.304], [-2.117, 6.123, -14.425], [0.642, 2.842, -14.368], [-5.33, 3.61, -14.333], [1.369, 8.388, -14.268], [-0.618, 4.636, -12.522], [-5.488, 5.799, -12.51], [-2.968, 10.107, -12.584], [-3.068, 5.734, -12.403], [2.045, 6.195, -12.362], [-2.912, 3.386, -11.876], [1.558, 3.875, -12.212], [-5.166, 3.516, -11.873], [-0.417, 0.008, -10.881], [0.609, 8.532, -11.611], [-2.004, 8.569, -11.052], [0.405, 2.919, -10.462], [-3.191, 6.772, -10.394], [-1.561, 4.753, -9.798], [-2.131, 10.614, -9.856], [-2.077, 1.987, -9.65], [1.982, 5.393, -9.731], [-5.852, 5.253, -9.431], [-0.105, 10.102, -8.535], [-0.211, 2.068, -8.227], [-3.897, 10.005, -8.355], [-3.811, 6.026, -8.209], [0.023, 5.968, -8.208], [-0.044, 8.124, -7.132], [-3.976, 3.929, -7.013], [-4.069, 11.992, -7.022], [-3.933, 8.06, -6.98], [0.023, 4.021, -6.868], [-6.028, 4.013, -5.729], [2.076, 4.005, -5.677], [1.945, 8.035, -5.732], [-2.016, 4.001, -5.646], [-1.957, 8.032, -5.686], [-2.006, 10.03, -4.14], [-6.018, 6.018, -4.14], [2.006, 6.018, -4.14], [-2.006, 2.006, -4.14], [-2.006, 6.018, -4.14], [0.0, 10.03, -2.588], [-4.012, 6.018, -2.588], [-4.012, 10.03, -2.588], [0.0, 2.006, -2.588], [0.0, 6.018, -2.588], [-4.012, 4.012, -1.294], [-4.012, 8.024, -1.294], [0.0, 0.0, -1.294], [0.0, 4.012, -1.294], [0.0, 8.024, -1.294], [-6.018, 4.012, 0.0], [2.006, 4.012, 0.0], [2.006, 8.024, 0.0], [-2.006, 4.012, 0.0], [-2.006, 8.024, 0.0], [-2.006, 10.03, 1.552], [-6.018, 6.018, 1.552], [2.006, 6.018, 1.552], [-2.006, 2.006, 1.552], [-2.006, 6.018, 1.552], [0.0, 10.03, 3.104], [-4.012, 6.018, 3.104], [-4.012, 10.03, 3.104], [0.0, 2.006, 3.104], [0.0, 6.018, 3.104], [-4.012, 4.012, 4.398], [-4.012, 8.024, 4.398], [0.0, 0.0, 4.398], [0.0, 4.012, 4.398], [0.0, 8.024, 4.398], [-6.004, 4.004, 5.694], [1.99, 3.942, 5.721], [2.001, 8.028, 5.7], [-1.998, 4.042, 5.702], [-2.007, 8.083, 5.667], [-2.067, 6.102, 7.212], [1.896, 5.979, 7.205], [-2.14, 2.031, 7.245], [-1.999, 10.056, 7.302], [-5.926, 5.959, 7.327], [-4.056, 9.637, 8.817], [-0.112, 6.138, 8.826], [0.211, 1.166, 8.903], [-3.928, 5.924, 8.932], [-0.05, 10.063, 9.051], [2.419, 7.372, 9.554], [-1.642, 2.291, 9.911], [-0.167, 8.029, 10.238], [-1.238, 4.724, 10.384], [-4.071, 7.818, 10.411], [-3.329, 11.264, 10.469], [-3.785, 4.095, 10.409], [0.726, 2.055, 11.03], [1.798, 6.096, 11.595], [-1.168, 10.101, 11.662], [-2.02, 7.906, 11.812], [-4.749, 5.485, 12.064], [-2.886, 2.141, 12.105], [-5.828, 7.67, 12.127], [-0.586, 6.138, 12.372], [-3.793, 9.641, 12.397], [2.602, 8.359, 12.37], [-0.839, 3.34, 12.447], [-6.619, 4.189, 12.596], [-1.808, 7.92, 14.23], [-4.819, 5.557, 14.381], [0.675, 4.571, 14.383], [-2.603, 2.306, 14.43], [-2.166, 5.06, 14.419], [1.075, 7.423, 14.424], [0.228, 1.724, 14.512], [-1.394, 10.657, 14.499], [-4.587, 8.324, 14.57], [-0.989, 3.429, 16.529], [-3.373, 6.676, 16.481], [2.223, 5.88, 16.372], [-0.15, 9.004, 16.345], [-6.562, 4.23, 16.433], [-3.772, 3.848, 16.477], [-6.206, 7.038, 16.466], [-0.603, 6.222, 16.35], [-2.945, 9.467, 16.42], [-1.348, 0.621, 16.432], [-2.181, 5.088, 18.459], [-4.571, 8.24, 18.448], [1.049, 7.417, 18.457], [-5.395, 2.623, 18.467], [0.235, 1.824, 18.46], [-2.718, 2.134, 18.476], [-4.964, 5.431, 18.514], [0.655, 4.712, 18.476], [-1.664, 7.815, 18.475], [-4.184, 11.028, 18.428], [-1.055, 3.438, 20.312], [-3.354, 6.671, 20.527], [2.274, 5.836, 20.525], [-0.16, 8.924, 20.625], [-6.6, 4.261, 20.535], [-3.827, 3.806, 20.569], [-6.169, 7.096, 20.531], [-0.579, 6.182, 20.647], [-2.961, 9.45, 20.451], [-1.368, 0.588, 20.499]]}, "structure_relaxed_in_r2scan": {"lattice_angstrom": [[4.012, 8.024, 0.0], [-8.024, 4.012, 0.0], [-0.521, -3.629, 37.113]], "species": ["Al", "Sn", "Sn", "Sn", "Sn", "Sn", "Pt", "Pt", "Pt", "Pt", "Pt", "Pt", "Pt", "P", "Pt", "Pt", "P", "P", "In", "In", "P", "Pt", "Pt", "In", "Pt", "Pt", "In", "In", "P", "P", "P", "P", "P", "Al", "Al", "Al", "Al", "Al", "P", "P", "P", "P", "P", "In", "In", "In", "In", "In", "P", "P", "P", "P", "P", "Al", "Al", "Al", "Al", "Al", "P", "P", "P", "P", "P", "In", "In", "In", "In", "In", "P", "P", "P", "P", "P", "Al", "Al", "Al", "Al", "Al", "P", "P", "P", "P", "P", "In", "In", "In", "In", "In", "P", "P", "P", "P", "P", "Pt", "Pt", "Pt", "Al", "Al", "Al", "Pt", "Al", "Al", "Pt", "P", "P", "P", "Pt", "Pt", "Pt", "Pt", "Pt", "Pt", "Pt", "Pt", "Pt", "Pt", "Sn", "Sn", "Sn", "Sn", "Sn", "Pt", "Pt", "Pt", "Pt", "Pt", "Pt", "Pt", "Pt", "Pt", "Pt", "Sn", "Sn", "Sn", "Sn", "Sn", "Pt", "Pt", "Pt", "Pt", "Pt", "Pt", "Pt", "Pt", "Pt", "Pt", "Pt", "Pt", "Pt", "Pt", "Pt"], "cartesian_positions_angstrom": [[-4.994, 6.113, -14.888], [-2.41, 3.025, -14.438], [-4.426, 9.102, -14.62], [0.558, 5.643, -14.614], [-8.076, 4.092, -14.314], [-1.392, 8.549, -14.247], [-2.132, 5.953, -14.434], [0.339, 2.633, -14.532], [-5.444, 3.601, -14.438], [1.259, 8.304, -14.363], [-0.517, 4.449, -12.518], [-5.62, 5.932, -12.508], [-2.93, 10.048, -12.618], [-3.247, 5.754, -12.465], [2.024, 6.286, -12.344], [-2.99, 3.49, -11.881], [1.665, 4.013, -11.915], [-5.265, 3.596, -11.951], [-0.307, 0.044, -11.001], [0.657, 8.637, -11.675], [-1.934, 8.549, -11.071], [0.382, 2.735, -10.51], [-3.099, 6.727, -10.443], [-1.444, 4.742, -9.891], [-2.134, 10.617, -9.876], [-2.107, 1.966, -9.652], [1.99, 5.787, -9.658], [-5.864, 5.205, -9.338], [-0.123, 10.104, -8.516], [-0.264, 2.056, -8.219], [-3.871, 10.049, -8.339], [-3.795, 6.044, -8.251], [-0.019, 5.962, -8.17], [-0.063, 8.138, -7.101], [-3.936, 3.952, -7.02], [-4.049, 12.005, -6.994], [-3.955, 8.072, -7.003], [0.042, 4.008, -6.866], [-6.0, 4.018, -5.726], [2.079, 4.006, -5.674], [1.947, 8.038, -5.729], [-1.992, 4.001, -5.645], [-1.985, 8.03, -5.685], [-2.006, 10.03, -4.14], [-6.018, 6.018, -4.14], [2.006, 6.018, -4.14], [-2.006, 2.006, -4.14], [-2.006, 6.018, -4.14], [0.0, 10.03, -2.588], [-4.012, 6.018, -2.588], [-4.012, 10.03, -2.588], [0.0, 2.006, -2.588], [0.0, 6.018, -2.588], [-4.012, 4.012, -1.294], [-4.012, 8.024, -1.294], [0.0, 0.0, -1.294], [0.0, 4.012, -1.294], [0.0, 8.024, -1.294], [-6.018, 4.012, 0.0], [2.006, 4.012, 0.0], [2.006, 8.024, 0.0], [-2.006, 4.012, 0.0], [-2.006, 8.024, 0.0], [-2.006, 10.03, 1.552], [-6.018, 6.018, 1.552], [2.006, 6.018, 1.552], [-2.006, 2.006, 1.552], [-2.006, 6.018, 1.552], [0.0, 10.03, 3.104], [-4.012, 6.018, 3.104], [-4.012, 10.03, 3.104], [0.0, 2.006, 3.104], [0.0, 6.018, 3.104], [-4.012, 4.012, 4.398], [-4.012, 8.024, 4.398], [0.0, 0.0, 4.398], [0.0, 4.012, 4.398], [0.0, 8.024, 4.398], [-5.994, 4.079, 5.673], [1.991, 3.962, 5.668], [1.985, 8.082, 5.746], [-1.984, 3.967, 5.712], [-1.974, 8.063, 5.672], [-1.776, 6.028, 7.154], [2.064, 5.987, 7.111], [-2.103, 2.039, 7.393], [-1.69, 10.106, 7.171], [-5.889, 6.039, 7.301], [-3.808, 9.911, 8.63], [-0.24, 6.157, 9.216], [0.137, 1.593, 8.836], [-3.788, 6.064, 8.704], [-0.184, 10.187, 9.283], [1.974, 5.769, 9.735], [-1.896, 2.31, 10.114], [-0.77, 8.135, 10.368], [-1.66, 4.87, 10.648], [-3.279, 8.023, 9.916], [-4.333, 11.671, 10.105], [-4.072, 4.42, 10.284], [0.704, 2.252, 11.014], [1.268, 4.93, 12.05], [-1.047, 10.474, 11.974], [-2.082, 8.431, 12.385], [-5.227, 4.822, 12.335], [-2.794, 1.816, 12.272], [-5.069, 6.975, 11.551], [-0.862, 6.369, 12.597], [-4.17, 9.477, 11.859], [1.8, 7.625, 11.864], [-0.867, 3.404, 12.491], [-7.423, 4.087, 12.33], [-2.052, 7.916, 14.651], [-4.921, 5.5, 14.513], [0.572, 4.678, 14.475], [-2.588, 2.361, 14.53], [-2.282, 5.078, 14.498], [1.081, 7.459, 14.479], [0.188, 1.792, 14.515], [-1.392, 10.622, 14.67], [-4.712, 8.251, 14.386], [-1.029, 3.442, 16.648], [-3.471, 6.662, 16.7], [2.223, 5.85, 16.361], [-0.138, 8.999, 16.451], [-6.633, 4.223, 16.408], [-3.801, 3.854, 16.647], [-6.26, 7.068, 16.456], [-0.672, 6.228, 16.511], [-3.019, 9.466, 16.664], [-1.374, 0.62, 16.44], [-2.231, 5.094, 18.598], [-4.66, 8.259, 18.549], [1.034, 7.398, 18.51], [-5.438, 2.663, 18.559], [0.166, 1.854, 18.528], [-2.772, 2.138, 18.621], [-5.166, 5.414, 18.606], [0.641, 4.695, 18.557], [-1.618, 7.85, 18.625], [-4.254, 11.132, 18.495], [-1.049, 3.442, 20.452], [-3.414, 6.714, 20.529], [2.176, 5.885, 20.567], [-0.195, 8.975, 20.768], [-6.624, 4.285, 20.733], [-3.817, 3.833, 20.733], [-6.197, 7.123, 20.68], [-0.667, 6.194, 20.802], [-3.018, 9.518, 20.458], [-1.412, 0.634, 20.567]]}}, {"contact_face": "(110)", "contact_strains_percent": [-0.3, -6.0], "area_angstrom2": 64.4, "formula": "Al19In17P34Pt43Sn12", "electron_barrier_eV": 1.19, "hole_barrier_eV": 1.05, "interface_energy_J_per_m2": 0.15, "rough_electron_barriers_at_the_semiconductors_upper_and_lower_faces_from_the_field_in_its_middle_eV": [1.06, 1.31], "k_mesh": [6, 2, 1], "largest_force_eV_per_angstrom": 0.112, "relaxation_settled": true, "thickest_mixed_layer_angstrom": 3.6, "contact_atoms": 55, "contact_atoms_over_3.6_angstrom_from_the_semiconductors": 22, "structure_from_the_learned_potential": {"lattice_angstrom": [[4.012, 4.012, 0.0], [-8.024, 8.024, 0.0], [2.908, -3.965, 38.645]], "species": ["Pt", "Pt", "Pt", "Pt", "Pt", "Sn", "Sn", "Pt", "Pt", "Sn", "Pt", "Al", "Pt", "Al", "Pt", "P", "Pt", "Pt", "Al", "P", "Pt", "Pt", "P", "Pt", "In", "In", "In", "In", "P", "P", "P", "P", "Al", "Al", "Al", "Al", "P", "P", "P", "P", "In", "In", "In", "In", "P", "P", "P", "P", "Al", "Al", "Al", "Al", "P", "P", "P", "P", "In", "In", "In", "In", "P", "P", "P", "P", "Al", "Al", "Al", "Al", "P", "P", "P", "P", "In", "In", "In", "In", "P", "P", "P", "P", "Al", "Pt", "Al", "Pt", "Pt", "Pt", "P", "In", "Pt", "Al", "Pt", "Al", "P", "P", "Pt", "Pt", "Pt", "Pt", "Sn", "Sn", "Sn", "Pt", "Pt", "Pt", "Pt", "Pt", "Pt", "Sn", "Sn", "Sn", "Pt", "Pt", "Pt", "Pt", "Pt", "Pt", "Pt", "Pt", "Pt", "Sn", "Sn", "Sn", "Pt", "Pt", "Pt"], "cartesian_positions_angstrom": [[-2.168, 5.234, -16.592], [-2.843, 9.732, -16.514], [2.365, 4.795, -16.338], [0.304, 2.813, -16.359], [-4.76, 7.591, -16.082], [-0.653, 8.592, -15.432], [-7.258, 8.423, -15.086], [-5.137, 10.248, -15.124], [0.037, 5.999, -15.027], [-1.67, 3.345, -14.624], [-2.864, 6.263, -14.161], [1.385, 3.908, -14.149], [-2.271, 10.252, -13.787], [-4.062, 8.43, -13.758], [0.072, 1.942, -12.84], [-0.93, 6.336, -12.794], [1.331, 5.821, -12.491], [-5.274, 10.492, -12.294], [-4.275, 5.45, -12.233], [-7.386, 7.744, -12.208], [-1.954, 4.417, -11.927], [-2.308, 7.984, -11.883], [0.873, 3.746, -11.543], [-5.204, 7.74, -11.512], [-2.054, 2.515, -9.962], [-2.084, 6.157, -9.839], [-2.047, 9.735, -9.822], [-5.907, 9.72, -9.76], [-0.032, 2.004, -8.408], [0.005, 6.076, -8.338], [-4.047, 5.995, -8.219], [-3.967, 10.034, -8.19], [0.032, 4.025, -7.081], [-0.03, 0.05, -7.004], [0.019, 8.009, -6.95], [-4.024, 8.009, -6.944], [-2.003, 8.015, -5.672], [-6.048, 8.038, -5.688], [1.99, 4.015, -5.707], [-1.954, 4.005, -5.71], [-2.006, 6.018, -4.14], [-2.006, 10.03, -4.14], [2.006, 2.006, -4.14], [2.006, 6.018, -4.14], [0.0, 6.018, -2.588], [-4.012, 6.018, -2.588], [-4.012, 10.03, -2.588], [0.0, 2.006, -2.588], [0.0, 8.024, -1.294], [-4.012, 8.024, -1.294], [0.0, 0.0, -1.294], [0.0, 4.012, -1.294], [-2.006, 8.024, 0.0], [-6.018, 8.024, 0.0], [2.006, 4.012, 0.0], [-2.006, 4.012, 0.0], [-2.006, 6.018, 1.552], [-2.006, 10.03, 1.552], [2.006, 2.006, 1.552], [2.006, 6.018, 1.552], [0.0, 6.018, 3.104], [-4.012, 6.018, 3.104], [-4.012, 10.03, 3.104], [0.0, 2.006, 3.104], [0.0, 8.024, 4.398], [-4.012, 8.024, 4.398], [0.0, 0.0, 4.398], [0.0, 4.012, 4.398], [-2.007, 8.0, 5.674], [-6.015, 8.011, 5.703], [2.011, 3.974, 5.69], [-2.013, 4.029, 5.697], [2.001, 5.999, 7.197], [-2.076, 9.982, 7.242], [-2.062, 6.036, 7.277], [-5.964, 10.006, 7.299], [-0.03, 1.965, 8.747], [-0.003, 6.079, 8.758], [-4.095, 6.201, 8.828], [-3.973, 10.026, 8.963], [-0.054, 3.942, 9.994], [-7.574, 8.116, 10.059], [-3.961, 4.259, 10.139], [-4.681, 8.026, 10.212], [-2.327, 9.729, 10.89], [0.157, 6.099, 11.259], [-6.165, 9.385, 11.465], [-2.567, 6.931, 11.579], [-1.898, 4.157, 11.628], [-1.187, 1.635, 11.614], [1.425, 3.607, 12.055], [-4.117, 10.992, 12.272], [-1.616, 9.488, 13.034], [0.813, 7.02, 13.305], [0.638, 1.125, 13.397], [-3.445, 5.31, 13.81], [-3.006, 10.64, 14.466], [2.154, 5.644, 14.522], [-1.654, 7.098, 14.578], [0.364, 3.622, 14.691], [-5.046, 8.93, 14.847], [-1.964, 4.147, 15.913], [-4.512, 6.62, 16.005], [2.664, 3.272, 16.179], [0.59, 1.241, 16.192], [0.048, 6.051, 16.326], [-2.607, 8.687, 16.399], [-4.258, 4.357, 17.702], [-6.963, 6.974, 17.712], [-1.682, 1.697, 17.67], [-2.338, 6.262, 17.7], [-5.026, 8.891, 17.714], [0.252, 3.633, 17.668], [-0.015, 6.018, 19.244], [-2.581, 8.582, 19.268], [2.633, 3.276, 19.096], [-2.006, 3.994, 19.293], [-4.619, 6.639, 19.307], [0.646, 1.269, 19.137], [-2.328, 6.308, 20.794], [-4.986, 9.109, 20.672], [0.306, 3.567, 20.622], [-4.264, 4.324, 20.862], [-7.076, 6.978, 20.607], [-1.649, 1.518, 20.656]]}, "structure_relaxed_in_r2scan": {"lattice_angstrom": [[4.012, 4.012, 0.0], [-8.024, 8.024, 0.0], [2.939, -3.867, 38.669]], "species": ["Pt", "Pt", "Pt", "Pt", "Pt", "Sn", "Sn", "Pt", "Pt", "Sn", "Pt", "Al", "Pt", "Al", "Pt", "P", "Pt", "Pt", "Al", "P", "Pt", "Pt", "P", "Pt", "In", "In", "In", "In", "P", "P", "P", "P", "Al", "Al", "Al", "Al", "P", "P", "P", "P", "In", "In", "In", "In", "P", "P", "P", "P", "Al", "Al", "Al", "Al", "P", "P", "P", "P", "In", "In", "In", "In", "P", "P", "P", "P", "Al", "Al", "Al", "Al", "P", "P", "P", "P", "In", "In", "In", "In", "P", "P", "P", "P", "Al", "Pt", "Al", "Pt", "Pt", "Pt", "P", "In", "Pt", "Al", "Pt", "Al", "P", "P", "Pt", "Pt", "Pt", "Pt", "Sn", "Sn", "Sn", "Pt", "Pt", "Pt", "Pt", "Pt", "Pt", "Sn", "Sn", "Sn", "Pt", "Pt", "Pt", "Pt", "Pt", "Pt", "Pt", "Pt", "Pt", "Sn", "Sn", "Sn", "Pt", "Pt", "Pt"], "cartesian_positions_angstrom": [[-2.222, 5.127, -16.594], [-2.911, 9.642, -16.469], [2.277, 4.928, -16.35], [0.388, 2.747, -16.579], [-4.918, 7.59, -15.994], [-0.673, 8.643, -15.414], [-7.392, 8.446, -15.056], [-5.227, 10.31, -15.091], [-0.056, 6.041, -14.969], [-1.591, 3.26, -14.706], [-2.876, 6.332, -14.214], [1.279, 3.959, -14.201], [-2.408, 10.282, -13.739], [-4.151, 8.417, -13.767], [0.205, 2.001, -12.809], [-0.936, 6.326, -12.777], [1.39, 5.909, -12.542], [-5.074, 10.422, -12.222], [-4.356, 5.496, -12.314], [-7.373, 7.842, -12.15], [-2.101, 4.5, -11.949], [-2.334, 7.968, -11.916], [1.2, 3.777, -11.621], [-5.222, 7.719, -11.477], [-2.028, 2.526, -9.993], [-2.087, 6.222, -9.823], [-2.015, 9.693, -9.814], [-5.886, 9.708, -9.721], [-0.032, 2.003, -8.419], [0.028, 6.07, -8.36], [-4.031, 5.982, -8.203], [-3.935, 10.022, -8.174], [0.036, 4.025, -7.082], [-0.03, 0.044, -6.997], [0.034, 7.993, -6.95], [-4.016, 7.998, -6.929], [-1.988, 8.012, -5.668], [-6.046, 8.039, -5.685], [1.989, 4.015, -5.707], [-1.947, 4.005, -5.705], [-2.006, 6.018, -4.14], [-2.006, 10.03, -4.14], [2.006, 2.006, -4.14], [2.006, 6.018, -4.14], [0.0, 6.018, -2.588], [-4.012, 6.018, -2.588], [-4.012, 10.03, -2.588], [0.0, 2.006, -2.588], [0.0, 8.024, -1.294], [-4.012, 8.024, -1.294], [0.0, 0.0, -1.294], [0.0, 4.012, -1.294], [-2.006, 8.024, 0.0], [-6.018, 8.024, 0.0], [2.006, 4.012, 0.0], [-2.006, 4.012, 0.0], [-2.006, 6.018, 1.552], [-2.006, 10.03, 1.552], [2.006, 2.006, 1.552], [2.006, 6.018, 1.552], [0.0, 6.018, 3.104], [-4.012, 6.018, 3.104], [-4.012, 10.03, 3.104], [0.0, 2.006, 3.104], [0.0, 8.024, 4.398], [-4.012, 8.024, 4.398], [0.0, 0.0, 4.398], [0.0, 4.012, 4.398], [-2.01, 7.986, 5.7], [-6.008, 7.986, 5.703], [2.011, 3.964, 5.691], [-2.02, 4.053, 5.705], [1.992, 6.004, 7.164], [-2.078, 9.976, 7.255], [-2.098, 6.035, 7.326], [-5.981, 9.973, 7.277], [-0.045, 2.052, 8.7], [0.014, 6.041, 8.788], [-4.121, 6.075, 8.935], [-3.998, 10.054, 8.918], [0.051, 3.966, 10.057], [-7.615, 8.168, 9.966], [-3.633, 4.058, 10.064], [-4.668, 8.017, 10.213], [-2.45, 9.79, 10.892], [0.109, 6.119, 11.526], [-6.185, 9.371, 11.362], [-2.561, 6.92, 11.544], [-1.79, 4.049, 11.674], [-1.16, 1.618, 11.59], [1.532, 3.576, 12.049], [-4.047, 11.061, 12.269], [-1.708, 9.489, 13.026], [0.709, 6.948, 13.604], [0.822, 1.114, 13.394], [-3.556, 5.213, 13.737], [-2.999, 10.669, 14.503], [2.299, 5.468, 14.254], [-2.134, 7.218, 14.571], [0.467, 3.523, 14.643], [-5.036, 8.98, 14.921], [-1.943, 4.026, 15.711], [-4.479, 6.685, 16.069], [2.753, 3.305, 16.247], [0.618, 1.336, 16.253], [-0.053, 6.042, 15.69], [-2.625, 8.814, 16.527], [-4.176, 4.288, 17.513], [-6.951, 7.084, 17.769], [-1.769, 1.812, 17.548], [-2.126, 6.286, 17.516], [-5.025, 8.966, 17.87], [0.294, 3.866, 17.542], [0.029, 6.103, 19.226], [-2.598, 8.541, 19.338], [2.585, 3.394, 19.179], [-1.982, 4.085, 19.198], [-4.5, 6.458, 19.074], [0.524, 1.453, 19.108], [-2.31, 6.308, 20.808], [-4.967, 9.244, 20.678], [0.267, 3.638, 20.681], [-4.258, 4.309, 20.877], [-6.93, 7.107, 20.472], [-1.687, 1.666, 20.701]]}}], "notes_on_the_results": {"notes": ["in cell 1 the two interfaces together are rich in the semiconductor's anions, as the search could choose among a face's endings and add atoms; a real contact with fewer to draw on could have another barrier", "in 2 of its 3 cells the two crystals have mixed, so the interface isn't abrupt: the barrier there is that of the mixed layer found, and not of the contact's own crystal and face, and the interface energy includes the heat of that reaction, as far as this thin cell and short search let it go", "the search could add or remove atoms at the chemical potentials given, as if from a reservoir, and the interface energy includes what that gained; had the two crystals been their only source, with pure elements left over or the alloy's proportions shifted, the same cells would give 0.44 J/m², or less if those elements reacted in turn", "along (001) this ordered alloy is a stack of pure planes, and the search tried only three of each face's four endings, so which parent compound's layer meets the contact, and a surplus of up to a plane, may come from that limit or from only a slight preference"]}, "run_times": ["structure search with the learned potential PET-MAD, 3 runs (121 to 151 atoms): 473 to 874 s each on 16 vCPUs (AMD EPYC, Intel Xeon).", "r²SCAN relaxation in our DFT code, 3 runs (121 to 151 atoms): 214 to 423 s each on 16 vCPUs (AMD EPYC, Intel Xeon).", "r²SCAN single point in our DFT code (121 atoms): 373 s on 16 vCPUs (AMD EPYC).", "r²SCAN single point in our DFT code, 2 runs (125 to 151 atoms): 393 to 430 s each on 16 vCPUs (Intel Xeon)."]}